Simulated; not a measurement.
{"material": "Re in Ti", "family": "solutes and basal stacking faults in ruthenium and titanium", "design": {"metal": "Ti", "solute": "Re"}, "method": "The DFT code. r²SCAN with PAW at 420 eV and Gaussian smearing of 0.2 eV, extrapolated to none. Periodic stacks of six basal layers of four atoms, with and without the intrinsic fault I₂, have their atoms relaxed in a fixed cell, on a mesh of 17×17×6 k-points in Ru and 15×15×6 in Ti. A solute's volume comes from the stress in a crystal of 96 atoms, which the learned potential PET-OMat (for Ru) or PET-MAD (for Ti) relaxes first. V, Cr, Mn, Fe and Co are given a starting spin. If that potential finds that a rattle lowers any stack with the solute, all four start from its rattled minima, on a coarser mesh.", "check_against_measurements": {"summary": "No measured slope was found for any hcp metal, so the checks are on others. Five solutes' slopes in Cu and Ag were off by 60% of their size, and the ratio between two pure fcc metals' faults by about 30%. A sixth slope, of Mg in Al (Kritzinger 1967), whose measured change is within its own error, was missed by 36 mJ/m² for each at.%. The one hcp metal with a measured fault, Co, came out with the wrong sign (−75 mJ/m², against 27, Korner 1983), and so isn't offered.", "properties": {"slope of the stacking-fault energy": {"bar": "unchecked", "least_change_taken_as_resolved": "20 mJ/m² per at.%"}}}, "no_result": "In the learned potential PET-MAD, two layers of a stack slide 0.5 Å over each other, so it no longer has the stacking that was meant.", "run_times": ["r²SCAN lattice constants in the DFT code (2 atoms): 86 s on 16 vCPUs (Intel Xeon).", "r²SCAN equation of state in the DFT code (2 atoms): 23 s on 16 vCPUs (Intel Xeon).", "vibrations with the learned potential PET-MAD (96 atoms): 45 s on 16 vCPUs (AMD EPYC).", "search for sites, and vibrations, with the learned potential PET-MAD (96 atoms): 163 s on 16 vCPUs (AMD EPYC).", "r²SCAN relaxation, 3 runs (24 to 96 atoms): 23 to 841 s each on 16 vCPUs (AMD EPYC, Intel Xeon).", "r²SCAN relaxation (24 atoms): 325 s on 60 vCPUs (AMD EPYC).", "search for states of lower symmetry with the learned potential PET-MAD (24 atoms): 33 s on 16 vCPUs (AMD EPYC)."]}